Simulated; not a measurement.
{"property": "hyperfine couplings of a paramagnetic defect, as ESR and ENDOR would see them", "host": "zinc-blende GaP", "formula": "GaP", "defect": "Zn on a site of Ga next to a vacancy of P", "symbol": "Zn_Ga–v_P", "charge": -1, "spin_S": "1/2", "method": "Every coupling is calculated by DFT, and not measured, in the plane-wave PAW program VASP 6.6.1 (a patched build), with the tensors as in Szász, Hornos, Marsman and Gali (Phys. Rev. B 88, 075202). Each is under its method's name: the screened hybrid HSE06; DD-PBE0, an unscreened hybrid with a share of 1/ε∞ = 0.107 of exact exchange (with ε∞ from r²SCAN in our DFT code); the meta-GGA r²SCAN; or the GGA PBEsol. With less exact exchange a trapped carrier tends to spread further. The cell has 216 sites, on r²SCAN's lattice from our DFT code, with one mean-value k-point, a cutoff of 400 eV and the PAW files Ga_GW, P_GW and Zn_GW. The starting structure and the spin came from an earlier search over sites, shapes and spins, in r²SCAN and HSE06 in our DFT code. HSE06 relaxed it at that spin, aiming at forces under 0.05 eV/Å. Each method was then made self-consistent at that one structure and spin, from HSE06's orbitals. To show the one k-point's error, which is probably smaller in the hybrids, PBEsol was also run on a 2×2×2 Monkhorst–Pack mesh. It leaves out the frozen core's polarisation at Ga, P and Zn. No quadrupole coupling is given for Ga, as the field gradient there depends too much on the PAW file or on spin–orbit coupling. The calculation is scalar-relativistic, with no spin–orbit coupling, and so has no g shift and no orbital term. It has no vibrations either. Nuclear spins, moments and abundances are from EasySpin's table, after Stone (IAEA INDC(NDS)-0658 and 0650). For Zn the quadrupole moment is from Stone's later table (INDC(NDS)-0833).", "lab_check": "For nuclei other than transition-metal guests' own, the method passed its check against 73 measured couplings of 45 centres: HSE06's median error in a coupling's size was 7%, with 65 within 30%. DD-PBE0's was 7%, r²SCAN's 10% and PBEsol's 19%. HSE06's median error in 16 measured quadrupole couplings' sizes was 8%, and 58 of 71 centres had the point group of their source's model. Signs weren't checked, and many of the measured values were read from abstracts or from others' tables. Another 8 measured centres have no finished calculation.", "known_error": "In tests in HSE06 on a few centres, the largest coupling of the atom with the most spin changed by up to 7% in a cell twice as large (5 centres, in SiC, AlN, Si₃N₄ and HfO₂), by up to 3% with a higher cutoff and finer grids (9 centres), and by under 1% when relaxed further (10). In the first two of those tests, weaker couplings changed by up to 11% and 6%. All of those were at the Γ point. For five more centres in smaller cells of InGaZnO₄, In₂O₃ and ZnO, three of them at a mean-value point, the higher cutoff and finer grids changed none by over 4%. In narrower gaps the spin reaches further, and the errors are larger: for Se⁺ in Si, in PBEsol, 512 sites on a mesh changed the nearest Si's coupling by about 20%, and a weaker one by over a factor of two. Each PAW file was tested on a few small radicals or free ions, against all-electron X2C in PySCF in the same functional, with the coupling's operator by our own code. Each isotope below has VASP's error in a for the worst test with s-like spin, and for the worst with pure p or d spin, whose a comes from polarisation alone, where there was such a test. Those errors are percentages of the all-electron HSE06 value, and a positive one lies on the side away from zero. With p or d spin, much of r²SCAN's and PBEsol's difference from HSE06 in a is this error in the core's treatment, so b and the atoms' spins compare the functionals more fairly. The field gradients weren't tested in that way. Quadrupole couplings of B, Zn, Ga, Ge and In may be somewhat off. Searching 61 defects again, with three times the random moves, found a lower state at 7 of their 183 stable charges (4%).", "definitions": "Couplings are for H = S·A·I, with the state's whole spin S, and include the sign of the isotope's magnetic moment. The isotropic part a is the contact term. The axial part b is half of the dipolar principal value of largest size, so an axial tensor has a + 2b along its axis and a − b across it. At g = 2, 28.0 MHz splits a line by 1 mT. Vzz is the electric field gradient's principal value of largest size, and η is |Vxx − Vyy|/|Vzz|. In the methods other than HSE06, b and Vzz are from the principal values whose axes lie nearest to HSE06's. An atom's spin is the net spin, in electrons, of all the space that is nearer to it than to any other atom, so a vacancy's is shared among its neighbours. The parts by angular momentum are those within its PAW sphere, which misses much of a diffuse orbital and can take in some of a neighbour's. Places are in Å from the defect's middle. They and the axes are in the Cartesian frame of the primitive cell below. A small v is a vacancy.", "structure_in_HSE06": {"in_words": "One Zn lies 0.31 Å from a 4-fold site of Ga, with 3 P at 2.31 Å. A 4-fold site of P is empty, 2.67 Å from the Zn. Of the host's other atoms, these have drawn together: Ga–Ga from 3.86 to 2.87 Å.", "atoms_as_element_x_y_z_spin": ["Zn -0.77 -0.77 -0.77 0.01", "Ga 1.78 2.09 -0.25 0.06", "Ga -0.25 2.09 1.78 0.06", "Ga 2.05 -0.53 2.05 0.42", "P 0.80 -1.97 -1.96 0.00", "P -1.96 -1.97 0.80 0.00", "P -1.96 0.81 -1.96 0.00"]}, "spin_on_all_atoms_by_element": {"HSE06": {"Ga": 0.66, "P": 0.33, "Zn": 0.01}, "DD-PBE0": {"Ga": 0.64, "P": 0.35, "Zn": 0.01}, "r²SCAN": {"Ga": 0.64, "P": 0.35, "Zn": 0.01}, "PBEsol": {"Ga": 0.63, "P": 0.37, "Zn": 0.01}, "PBEsol on the mesh": {"Ga": 0.61, "P": 0.38, "Zn": 0.01}}, "isotopes": {"⁶⁷Zn": {"I": "5/2", "γ/2π_MHz/T": 2.669, "Q_barn": 0.122, "natural_abundance_percent": 4.1, "tests_on_radicals": {"with s-like spin": {"all_electron_a_in_HSE06_MHz": 577, "VASP's_error_percent": {"HSE06": -2, "r²SCAN": -1, "PBEsol": 0}}, "VASP's_error_in_b_in_HSE06_percent": 3}}, "⁶⁹Ga": {"I": "3/2", "γ/2π_MHz/T": 10.248, "Q_barn": 0.171, "natural_abundance_percent": 60.108, "tests_on_radicals": {"with s-like spin": {"all_electron_a_in_HSE06_MHz": 1783, "VASP's_error_percent": {"HSE06": 1, "r²SCAN": -4, "PBEsol": 1}}, "with pure p spin": {"all_electron_a_in_HSE06_MHz": -310, "VASP's_error_percent": {"HSE06": 6, "r²SCAN": 39, "PBEsol": 2}}, "VASP's_error_in_b_in_HSE06_percent": 3}}, "³¹P": {"I": "1/2", "γ/2π_MHz/T": 17.251, "natural_abundance_percent": 100.0, "tests_on_radicals": {"with s-like spin": {"all_electron_a_in_HSE06_MHz": 1159, "VASP's_error_percent": {"HSE06": 2, "r²SCAN": -4, "PBEsol": 3}}, "with pure p spin": {"all_electron_a_in_HSE06_MHz": 131, "VASP's_error_percent": {"HSE06": 14, "r²SCAN": -21, "PBEsol": 31}}, "VASP's_error_in_b_in_HSE06_percent": -1}}}, "about_the_shells": "No symmetry was imposed on the runs. The approximate point group has those of the crystal's operations that keep the nearby atoms within 0.07 Å (0.2 Å in a flexible network, if its bonds match), and the main spins and their couplings within 15%, in HSE06 or on a mesh if one was run. Spins and tensors are averaged over it, since the supercell and its k-point often have less symmetry than the defect. Where they split like nuclei by more than that, the group found is too low. A shell is the nuclei of one element that lie about as far from the defect's middle and whose principal values match within about 5% of the largest, by symmetry or by chance. Its values are their mean, and its place, neighbours and axis are those of one of them. Only the defect's own atoms, those with the most spin and the most strongly coupled are given, and none that lies nearly as close to the defect's image in the next cell. The values are for one frozen structure, whose spin can be gathered on fewer atoms than ESR finds. A real centre that hops or tunnels between like distortions shows their average, and one on another of the host's sites may differ.", "approximate_point_group": "Cs", "shells": [{"nucleus": "⁶⁷Zn", "count": 1, "role": "the defect's own", "place_Å": "-0.77 -0.77 -0.77", "from_the_nearest_atom_with_the_most_spin_Å": 3.99, "neighbours": "3 P at 2.31 Å", "spin_on_each_atom": {"HSE06": 0.007, "DD-PBE0": 0.008, "r²SCAN": 0.006, "PBEsol": 0.008, "PBEsol on the mesh": 0.011}, "spin_in_its_sphere_in_HSE06": {"d": 0.001}, "isotropic_a_MHz": {"HSE06": -1.27, "DD-PBE0": -1.08, "r²SCAN": -0.95, "PBEsol": -0.7, "PBEsol on the mesh": -0.41}, "axial_b_MHz": {"HSE06": 0.07, "DD-PBE0": 0.09, "r²SCAN": 0.05, "PBEsol": 0.1, "PBEsol on the mesh": 0.2}, "principal_values_in_HSE06_MHz": [-1.38, -1.31, -1.13], "axis_of_b_in_HSE06": "0.69 0.22 0.69", "quadrupole_coupling_eQVzz/h_MHz": {"HSE06": 47.0, "DD-PBE0": 46.4, "r²SCAN": 46.6, "PBEsol": 45.0, "PBEsol on the mesh": 45.1}, "η_in_HSE06": 0.02}, {"nucleus": "⁶⁹Ga", "count": 1, "role": "the one with the most spin in HSE06", "place_Å": "2.05 -0.53 2.05", "neighbours": "3 P at 2.39 Å", "spin_on_each_atom": {"HSE06": 0.418, "DD-PBE0": 0.389, "r²SCAN": 0.409, "PBEsol": 0.352, "PBEsol on the mesh": 0.344}, "spin_in_its_sphere_in_HSE06": {"s": 0.141, "p": 0.187, "d": -0.002}, "isotropic_a_MHz": {"HSE06": 2223, "DD-PBE0": 2093, "r²SCAN": 2137, "PBEsol": 1902, "PBEsol on the mesh": 1828}, "axial_b_MHz": {"HSE06": 75.3, "DD-PBE0": 69.8, "r²SCAN": 75.9, "PBEsol": 61.6, "PBEsol on the mesh": 60.8}, "principal_values_in_HSE06_MHz": [2373, 2148, 2147], "axis_of_b_in_HSE06": "0.58 -0.57 0.58"}, {"nucleus": "⁶⁹Ga", "count": 2, "place_Å": "-0.25 2.09 1.78", "from_the_nearest_atom_with_the_most_spin_Å": 3.49, "neighbours": "3 P at 2.41 to 2.52 Å and 1 Ga at 2.87 Å", "spin_on_each_atom": {"HSE06": 0.055, "DD-PBE0": 0.055, "r²SCAN": 0.05, "PBEsol": 0.056, "PBEsol on the mesh": 0.058}, "spin_in_its_sphere_in_HSE06": {"s": 0.018, "p": 0.013, "d": 0.009}, "isotropic_a_MHz": {"HSE06": 285, "DD-PBE0": 286, "r²SCAN": 292, "PBEsol": 278, "PBEsol on the mesh": 325}, "axial_b_MHz": {"HSE06": 10.9, "DD-PBE0": 9.73, "r²SCAN": 11.9, "PBEsol": 8.21, "PBEsol on the mesh": 8.48}, "principal_values_in_HSE06_MHz": [307, 279, 270], "axis_of_b_in_HSE06": "-0.49 -0.15 0.86"}, {"nucleus": "³¹P", "count": 2, "place_Å": "0.78 -1.96 3.48", "from_the_nearest_atom_with_the_most_spin_Å": 2.39, "neighbours": "4 Ga at 2.35 to 2.39 Å", "spin_on_each_atom": {"HSE06": 0.06, "DD-PBE0": 0.061, "r²SCAN": 0.061, "PBEsol": 0.058, "PBEsol on the mesh": 0.059}, "spin_in_its_sphere_in_HSE06": {"s": 0.006, "p": 0.023, "d": 0.003}, "isotropic_a_MHz": {"HSE06": 126, "DD-PBE0": 122, "r²SCAN": 133, "PBEsol": 116, "PBEsol on the mesh": 111}, "axial_b_MHz": {"HSE06": 16.1, "DD-PBE0": 16.1, "r²SCAN": 16.0, "PBEsol": 15.0, "PBEsol on the mesh": 15.7}, "principal_values_in_HSE06_MHz": [159, 112, 109], "axis_of_b_in_HSE06": "0.42 0.65 -0.63"}, {"nucleus": "³¹P", "count": 1, "place_Å": "3.48 0.75 3.48", "from_the_nearest_atom_with_the_most_spin_Å": 2.39, "neighbours": "4 Ga at 2.35 to 2.39 Å", "spin_on_each_atom": {"HSE06": 0.052, "DD-PBE0": 0.052, "r²SCAN": 0.052, "PBEsol": 0.051, "PBEsol on the mesh": 0.048}, "spin_in_its_sphere_in_HSE06": {"s": 0.006, "p": 0.019, "d": 0.003}, "isotropic_a_MHz": {"HSE06": 118, "DD-PBE0": 116, "r²SCAN": 124, "PBEsol": 115, "PBEsol on the mesh": 104}, "axial_b_MHz": {"HSE06": 13.4, "DD-PBE0": 13.5, "r²SCAN": 13.2, "PBEsol": 12.6, "PBEsol on the mesh": 11.9}, "principal_values_in_HSE06_MHz": [145, 106, 104], "axis_of_b_in_HSE06": "0.66 0.36 0.66"}, {"nucleus": "⁶⁹Ga", "count": 2, "place_Å": "4.85 -3.31 2.13", "from_the_nearest_atom_with_the_most_spin_Å": 3.96, "neighbours": "4 P at 2.35 to 2.37 Å", "spin_on_each_atom": {"HSE06": 0.025, "DD-PBE0": 0.025, "r²SCAN": 0.024, "PBEsol": 0.026, "PBEsol on the mesh": 0.024}, "spin_in_its_sphere_in_HSE06": {"s": 0.008, "p": 0.011, "d": 0.004}, "isotropic_a_MHz": {"HSE06": 132, "DD-PBE0": 138, "r²SCAN": 133, "PBEsol": 145, "PBEsol on the mesh": 124}, "axial_b_MHz": {"HSE06": 5.85, "DD-PBE0": 5.65, "r²SCAN": 6.06, "PBEsol": 5.26, "PBEsol on the mesh": 5.3}, "principal_values_in_HSE06_MHz": [143, 127, 125], "axis_of_b_in_HSE06": "0.41 -0.39 0.82"}, {"nucleus": "³¹P", "count": 2, "place_Å": "0.75 3.49 -1.93", "from_the_nearest_atom_with_the_most_spin_Å": 5.79, "neighbours": "4 Ga at 2.35 to 2.41 Å", "spin_on_each_atom": {"HSE06": 0.033, "DD-PBE0": 0.033, "r²SCAN": 0.036, "PBEsol": 0.034, "PBEsol on the mesh": 0.036}, "spin_in_its_sphere_in_HSE06": {"s": 0.006, "p": 0.015, "d": 0.001}, "isotropic_a_MHz": {"HSE06": 123, "DD-PBE0": 122, "r²SCAN": 131, "PBEsol": 128, "PBEsol on the mesh": 114}, "axial_b_MHz": {"HSE06": 9.77, "DD-PBE0": 9.58, "r²SCAN": 10.1, "PBEsol": 9.21, "PBEsol on the mesh": 10.6}, "principal_values_in_HSE06_MHz": [142, 114, 112], "axis_of_b_in_HSE06": "0.54 -0.56 0.62"}, {"nucleus": "⁶⁹Ga", "count": 1, "place_Å": "4.85 -0.59 4.85", "from_the_nearest_atom_with_the_most_spin_Å": 3.96, "neighbours": "4 P at 2.36 to 2.37 Å", "spin_on_each_atom": {"HSE06": 0.021, "DD-PBE0": 0.022, "r²SCAN": 0.021, "PBEsol": 0.023, "PBEsol on the mesh": 0.021}, "spin_in_its_sphere_in_HSE06": {"s": 0.007, "p": 0.01, "d": 0.003}, "isotropic_a_MHz": {"HSE06": 106, "DD-PBE0": 111, "r²SCAN": 108, "PBEsol": 116, "PBEsol on the mesh": 98.2}, "axial_b_MHz": {"HSE06": 5.13, "DD-PBE0": 4.99, "r²SCAN": 5.32, "PBEsol": 4.74, "PBEsol on the mesh": 4.59}, "principal_values_in_HSE06_MHz": [116, 101, 99.6], "axis_of_b_in_HSE06": "-0.42 0.80 -0.42"}], "agreement_between_methods": {"about": "Each is against HSE06. The overlap is 1 − Σ|s − s′|/Σ(|s| + |s′|) over all atoms, and is 1 where their spins are the same. The counts and the mean are over the shells above that have a principal value of 5 MHz or more in HSE06, and the mean is of the changes' sizes, in the principal value whose axis lies nearest to that of HSE06's largest.", "DD-PBE0": {"overlap_of_the_atoms'_spins": 0.97, "shells_with_the_same_sign_of_a": "7 of 7", "same_strongest_shell": true, "mean_change_in_the_largest_principal_value_percent": 3}, "r²SCAN": {"overlap_of_the_atoms'_spins": 0.97, "shells_with_the_same_sign_of_a": "7 of 7", "same_strongest_shell": true, "mean_change_in_the_largest_principal_value_percent": 4}, "PBEsol": {"overlap_of_the_atoms'_spins": 0.93, "shells_with_the_same_sign_of_a": "7 of 7", "same_strongest_shell": true, "mean_change_in_the_largest_principal_value_percent": 7}}, "host_crystal": {"space_group": "F-43m", "primitive_cell_Å": ["2.7260 -2.7260 0.0000", "-2.7260 0.0000 -2.7260", "2.7260 2.7260 0.0000"], "supercell_matrix": [[-3, -6, -3], [-3, 0, 3], [-3, 0, -3]], "nearest_image_Å": 16.4}, "run_times": ["a rough start in PBEsol or PBEsol+U, an HSE06 relaxation, and the couplings in HSE06 and then in the three other methods, and in PBEsol on a mesh, in VASP (215 atoms): 7,020 s on 32 vCPUs (AMD EPYC)."]}